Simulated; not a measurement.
{"formula": "Mn3Te4", "space_group": "C2/m", "property": "plasma frequency and Fermi velocity", "method": {"name": "r²SCAN", "program": "The DFT code and BoltzTraP2 26.3.1", "known_error": "In our tests on 28 metals, its plasma frequencies missed the measured ones by 13% in the median and were mostly too high, most of all in the magnets Fe and FeSn, at 1.7 and 2.6 times the measured."}, "notes": ["BoltzTraP2 interpolated the bands from 2378 irreducible k-points. The sums over the Fermi surface are at 300 K, without spin–orbit coupling. The plasma frequency is Drude's, unscreened. All electrons are taken to have one mean free path λ, which isn't calculated. Correlations that make electrons heavier are left out.", "These are the figures of the magnetic order that is given, and can change much with that order.", "The remaining notes are on the crystal's structure and ground state.", "r²SCAN can give a metal moments that are too large, or that the real one lacks, and can choose the wrong order.", "r²SCAN's large moments on Mn made several metals' volumes over 5% too large in our tests."], "caution": "The crystal's structure or ground state is in some doubt; see the notes after the results.", "structure": {"cell": {"a": 14.723, "b": 4.103, "c": 7.055, "beta": 120.27}, "sites": [["Mn", "2a", 0, 0, 0], ["Mn", "4i", 0.2626, 0, 0.2422], ["Te", "4i", 0.1168, 0, 0.7866], ["Te", "4i", 0.365, 0, 0.7072]], "relaxed_in": "r²SCAN", "starting_structure": "a calculated one from the Open Quantum Materials Database"}, "values": {"plasma_frequency_eV": 3.13, "rms_fermi_velocity_1e5_m_per_s": 4.96, "resistivity_times_mean_free_path_1e-16_ohm_m2": 26.4, "lowest_plasma_frequency_eV": 2.83, "highest_plasma_frequency_eV": 3.62, "resistivity_times_mean_free_path_along_best_axis_1e-16_ohm_m2": 20.3, "resistivity_times_mean_free_path_along_worst_axis_1e-16_ohm_m2": 31.7, "spin_polarisation_of_current_percent": 100}, "ground_state": {"method": "r²SCAN", "program": "dft", "energy_above_hull_meV_per_atom": 46, "magnetic_order": "ferromagnetic", "kind_of_order_is_decided_in_this_method": false}, "notes_on_the_results": {"notes": ["The plasma frequency is 3.62 eV at 5° from the normal to the bc plane, 2.87 at 5° from c and 2.83 along b, with a root mean square of 3.13.", "The resistivity times λ is 20.3 × 10⁻¹⁶ Ω m² normal to the bc plane, 30.6 along b and 31.7 along c, with a harmonic mean of 26.4.", "The mean plasma frequency is 3.13 eV for the majority spin and 0.10 eV for the minority spin, which add in squares. In these sums the two spins have 0.40 and 0.00 states per eV and atom. With one relaxation time, the current's spin polarisation is 100%, in favour of the majority spin.", "The remaining notes are on the crystal's structure and ground state.", "The magnetic order is undecided, since the lowest states are too close to rank with confidence."]}, "run_times": {"this_property": ["r²SCAN single point with band energies, 11 runs (7 atoms, 480 k-points, spin-polarised): from 23 s (bands at 121 k-points) to 41 s (bands at 595 k-points) on 16 vCPUs (AMD EPYC), summing to 5.8 min.", "BoltzTraP2, band interpolation and Boltzmann transport, 4 runs (7 atoms, 10 bands): from 8 s (121 irreducible k-points) to 47 s (2,378 irreducible k-points) on 4 vCPUs (AMD EPYC), summing to 75 s.", "Together these used 97 vCPU-minutes."]}}